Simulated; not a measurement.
{"formula": "Cd4TeSe3", "space_group": "Pmm2", "property": "point defect", "of": {"defect": "Tb on Cd's site", "site": ["Cd", "1b", 0, 0.5, 0.038]}, "method": {"name": "r²SCAN+rVV10 supercell at one k-point, searched from several starting structures in PBEsol, corrected for its size, and set against HSE06's band edges, with the 4f electrons of Tb held in the core, as many as Tb³⁺ has", "program": "VASP 6.6.1, with our DFT code for the band edges and the permittivity, and pydefect 0.10.1 for the correction", "known_error": "This sort of defect wasn't checked systematically, but donors' levels deeper than 0.1 eV were 0.4 eV from measured ones on average, and anion vacancies' 0.6 eV; any level at which the 4f shell of Tb gains or loses an electron is missing, and so is any charge that needs one; formation energies were 0.5 eV off for Schottky and Frenkel pairs, nearly all in halides, and a like calculation of neutral oxygen vacancies was 0.8 eV off."}, "notes": ["Charges from +1 to −1 were calculated, in a supercell of 48 atoms whose images lie 10.7 Å apart. There, at one mean-value k-point, away from Γ, VASP relaxed 13 defect structures with PBEsol, and then, with r²SCAN+rVV10, the best at each charge that the defect held. A relaxation stops, often at its first step in the second functional, once it is predicted to gain under 4 meV more in the first or 8 meV in the second, and that gain is counted. One that runs out of steps may have up to 50 meV left. The size correction (after Kumagai and Oba) uses a static permittivity of 10.1 to 10.2 by axis. Of three sites it is on the one that is lowest at a charge of +1, by 0.19 and 0.37 eV in PBEsol. Its other charges were started only there, and on another site its levels may differ.", "Only the nearest neighbours are listed, so longer bonds may be left out.", "The remaining notes are on the crystal's structure and ground state.", "Without spin–orbit coupling, a narrow gap in r²SCAN+rVV10 of a compound of Sb, Te, Hg or Tl can be too wide as well as too narrow.", "With spin–orbit coupling a gap in r²SCAN+rVV10 is usually too narrow, so it needn't be nearer the real one than the gap without."], "caution": "Some of these results are doubtful; see the notes after them.", "structure": {"cell": {"a": 4.391, "b": 8.786, "c": 6.187}, "sites": [["Cd", "1a", 0, 0, 0], ["Cd", "1b", 0, 0.5, 0.038], ["Cd", "2h", 0.5, 0.2616, 0.5377], ["Te", "1c", 0.5, 0, 0.2792], ["Se", "1d", 0.5, 0.5, 0.278], ["Se", "2g", 0, 0.2585, 0.7789]], "relaxed_in": "r²SCAN+rVV10", "starting_structure": "a calculated one from the Materials Project"}, "values": {"host_band_gap_eV": 1.28, "stable_charges": [1, 0], "transition_levels": [{"charges": "+1/0", "above_valence_band_eV": 1.27, "below_conduction_band_eV": 0.01, "kind": "shallow donor"}], "formation_energy_with_fermi_level_at_valence_band_top_eV": {"+1": -0.06, "0": 1.21}, "formation_energy_with_fermi_level_in_mid_gap_eV": 0.58, "growth_for_these_energies": {"favours_the_defect": "most", "chemical_potentials_from_elements_at_0_K_eV": {"Tb": -3.35, "Cd": 0.0}, "in_equilibrium_with": ["the phases into which the crystal would decompose, in its place", "elemental Cd", "solid CdSe from the Materials Project", "solid Tb₂Se₃ from the Materials Project"]}}, "ground_state": {"method": "r²SCAN+rVV10", "program": "our DFT code", "energy_above_hull_meV_per_atom": 8, "magnetic_order": "none"}, "notes_on_the_results": {"notes": ["Aligned by the mean electrostatic potential, HSE06's valence-band top lies 0.23 eV below r²SCAN+rVV10's, and its conduction-band bottom 0.23 eV above r²SCAN+rVV10's, whose gap is 0.82 eV with the supercell's settings. These values leave out spin–orbit coupling, which narrows the ground state's gap by 0.12 eV. Unless it is said below, a deep level stays put while those edges move, so its depth changes by that edge's shift.", "The level (+1/0) is shallow: no deeper state of its electron was found by a search that began in PBEsol, and a hydrogen-like model with a calculated band mass of 0.11 free-electron masses binds it by roughly 0.014 eV.", "At a charge of +1, it has 4 Se at 2.74 Å, where Cd had 4 Se at 2.65 Å.", "These energies put the crystal 8 meV per atom above its competing phases of other formulas, which is within the functional's error, so it is taken as level with them, which narrows the chemical potentials' range or fixes them.", "The 4f electrons of Tb are held in the core, so any band edge, level or trapping that they would bring is left out. At a charge of −1 the extra electrons spread widely from each of the search's usual starting structures that settled in PBEsol, whose conduction band lies too low. So four distorted starting structures were relaxed again at a k-point where that band lies 0.54 eV higher. The lowest structure that kept those electrons localised was relaxed in r²SCAN+rVV10 at the usual k-point, and kept them there too.", "With the Fermi level at the valence-band top, the formation energy is 4.07 eV at a charge of −1. By these runs that charge is never stable, and in a larger cell the defect may not keep it.", "With the Fermi level less than 0.06 eV above the valence-band top its energy is below zero, so it would form until it had pushed the Fermi level back."]}, "run_times": {"this_property": ["Our DFT code, r²SCAN single point, 2 runs (8 atoms): 9 s (54 k-points) and 18 s (144 k-points) on 4 vCPUs (Intel Xeon 6975P-C).", "Our DFT code, r²SCAN single point with band energies, 3 runs (8 atoms): from 12 s (96 k-points, bands at 4 k-points) to 24 s (108 k-points, bands at 4 k-points) on 4 vCPUs, summing to 55 s.", "Our DFT code, HSE06 single point (8 atoms, 90 k-points): 1.7 min on 16 vCPUs (AMD EPYC).", "Our DFT code, r²SCAN DFPT Γ-point phonons, permittivity and Born charges with their ground state (8 atoms, 96 k-points, 350-point k-mesh for the density and further k-points of its own for the field's response): 2.7 min on 16 vCPUs (Intel Xeon).", "pydefect, finite-size charge corrections, 13 runs: 2 to 3 s each on 4 vCPUs (AMD EPYC), summing to 30 s.", "Its runs, timed or not, include those on the perfect crystal, and any on an element, but not those behind its hull of competing phases."]}}